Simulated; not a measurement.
{"formula": "Ba4TiSb4", "space_group": "P4_2/nmc", "property": "point defect", "of": {"defect": "Sb vacancy"}, "method": {"name": "DD-RSH-CAM supercell at one k-point, with the atoms held where r²SCAN+rVV10 left them after a search in PBEsol, and corrected for its size", "program": "VASP 6.6.1, with our DFT code for the band gap and the permittivities, and pydefect 0.10.1 for the correction", "known_error": "Seven anion vacancies' levels were 0.2 eV from measured ones on average."}, "notes": ["Charges from +3 to −1 were calculated, in a supercell of 54 atoms whose images lie 10.0 Å apart. There, at one mean-value k-point, away from Γ, VASP relaxed eight defect structures with PBEsol, and then, with r²SCAN+rVV10, the best at each charge that the defect held. A relaxation stops, often at its first step in the second functional, once it is predicted to gain under 4 meV more in the first or 8 meV in the second, and that gain is counted. One that runs out of steps may have up to 50 meV left. The size correction (after Kumagai and Oba) uses a static permittivity of 16.5 to 17.0 by axis.", "The exact exchange is cut off at 8.0 Å, the radius of a sphere of the supercell's volume, but the nearest images lie only 10.0 Å apart. A bond's or an ion's electrons spread over an Å or two, so they partly exchange with their own copies, which lowers the valence band, and can put a level in DD-RSH-CAM too high in the gap by perhaps 0.2 eV.", "The remaining notes are on the crystal's structure and ground state.", "Without spin–orbit coupling, a narrow gap in r²SCAN+rVV10 of a compound of Sb, Te, Hg or Tl can be too wide as well as too narrow.", "With spin–orbit coupling a gap in r²SCAN+rVV10 is usually too narrow, so it needn't be nearer the real one than the gap without."], "caution": "Some of these results are doubtful; see the notes after them.", "structure": {"origin_choice": 2, "cell": {"a": 9.975, "c": 7.267}, "sites": [["Ba", "8g", 0.25, 0.0228, 0.5653], ["Ti", "2a", 0.75, 0.25, 0.75], ["Sb", "8g", 0.25, 0.5249, 0.0484]], "relaxed_in": "r²SCAN+rVV10", "starting_structure": "a calculated one from the Alexandria database"}, "values": {"stable_charges": null, "transition_levels": null}, "ground_state": {"method": "r²SCAN+rVV10", "program": "our DFT code", "energy_above_hull_meV_per_atom": 17, "magnetic_order": "none"}, "notes_on_the_results": {"notes": ["VASP then ran DD-RSH-CAM on six of the defect's structures and on the perfect cell, with the atoms held. Those are the states that were stable in r²SCAN or might become so, and the hybrid hasn't tested any other charge. The valence-band top is the perfect cell's highest level, moved by r²SCAN's step from its k-point to the true top, and the gap of 1.2 eV is DD-RSH-CAM's by our DFT code. These values leave out spin–orbit coupling, which narrows the ground state's gap by 0.15 eV. DD-RSH-CAM's share of exact exchange falls from 100% at short range to 11% at long range, which is the inverse of the crystal's electronic permittivity, and is half way between at 0.4 Å. Where a band edge is made of d levels whose shell isn't full, DD-RSH-CAM's gap can be far too wide: by 1 to 3 eV in the monoxides from MnO to NiO (Liu et al., 2020, J. Phys.: Condens. Matter 32, 015502). In our tests it is 0.7 eV too wide in TiO₂, whose shell is empty, and in LiCoO₂, whose cobalt has no moment, it is 6.5 eV where HSE06 gives 4.2.", "Its levels in DD-RSH-CAM aren't settled, since the exact exchange reaches too far for a supercell of this shape.", "Counting from the valence-band top, the study from r²SCAN+rVV10's energies, in HSE06's gap of 1.1 eV, has (+2/+1) at 0.51 eV; (+1/0) at 0.97 eV. That puts (+2/+1) 0.58 eV and (+1/0) 0.11 eV below HSE06's conduction-band bottom.", "These further numbers aren't settled. By DD-RSH-CAM's own states, at +3, +2, +1, 0 and −1, the metastable (+1/0) lies 0.21 eV above the valence-band top, and (+2/0) lies 0.54 eV below the conduction-band bottom.", "The remaining notes are on the crystal's structure and ground state.", "Another structure of this formula, one built by analogy with a form of Ba₄TiAs₄, in space group P-43n, lies 17 meV per atom below the crystal."]}, "run_times": {"this_property": ["Our DFT code, r²SCAN DFPT permittivity and Born charges with their ground state (18 atoms, 54 k-points, further k-points of its own for the field's response): 1.9 min on 16 vCPUs (Intel Xeon).", "Our DFT code, RPA@r²SCAN dielectric matrix at one q-point with its ground state (18 atoms, 2 k-points, 3,017 empty bands, 100 eV screening cutoff): 2.5 min on 16 vCPUs (AMD EPYC).", "Our DFT code, DD-RSH-CAM single point (18 atoms, 36 k-points): 3.8 min on 32 vCPUs (Intel Xeon).", "Our DFT code, DD-RSH-CAM's screened stand-in single point with band energies (18 atoms, 36 k-points, bands at 5 k-points): 7.2 min on 32 vCPUs (Intel Xeon).", "Our DFT code, r²SCAN single point, 2 runs (18 atoms): 16 s (16 k-points) and 27 s (54 k-points) on 4 vCPUs (AMD EPYC).", "Our DFT code, r²SCAN single point with band energies, 3 runs (18 atoms, 54 k-points): from 12 s (bands at 9 k-points) to 19 s (bands at 38 k-points) on 16 vCPUs (AMD EPYC), summing to 43 s.", "Our DFT code, HSE06 single point with band energies (18 atoms, 36 k-points, bands at 5 k-points): 5.9 min on 32 vCPUs (Intel Xeon).", "Our DFT code, r²SCAN single point with band energies (18 atoms, 36 k-points, bands at 4 k-points): 32 s on 4 vCPUs (Intel Xeon).", "Our DFT code, r²SCAN DFPT Γ-point phonons, permittivity and Born charges with their ground state (18 atoms, 54 k-points, further k-points of its own for the field's response): 1.8 min on 16 vCPUs (AMD EPYC).", "pydefect, finite-size charge corrections, 18 runs: 2 to 4 s each on 4 vCPUs, summing to 40 s.", "Its runs, timed or not, include those on the perfect crystal, and the semilocal search for the defect's structures."]}}